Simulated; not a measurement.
{"formula": "Ca11Pd4In9", "space_group": "Cmmm", "property": "Bader charges", "method": {"name": "r²SCAN, with Bader's analysis of the density", "program": "our DFT code", "known_error": "In our tests on over 100 crystals, our DFT code's and VASP's mean charges of an element differed by 0.01 e in the median, and by about 0.3 e at most, in perchlorates, where our DFT code's match a calculation with all the electrons."}, "notes": ["Sites are numbered by element in the order of the structure's list, and are given only where an element's atoms differ by 0.05 e or more.", "A Bader charge is not an oxidation state: in a salt it's usually smaller, and in an alloy it also counts how the atoms share the space.", "Our own script averages the atoms' charges, and gives any maximum of the density on a bond between two like atoms of a non-metal or metalloid to those atoms.", "Electrons between the atoms, as in an electride, count as an atom's unless the density has a maximum there."], "structure": {"cell": {"a": 14.836, "b": 22.421, "c": 3.717}, "sites": [["Ca", "2a", 0, 0, 0], ["Ca", "4g", 0.3087, 0, 0], ["Ca", "4i", 0, 0.1608, 0], ["Ca", "4i", 0, 0.3736, 0], ["Ca", "8p", 0.2419, 0.1721, 0], ["Pd", "8q", 0.1522, 0.3991, 0.5], ["In", "2c", 0.5, 0, 0.5], ["In", "8q", 0.1022, 0.2674, 0.5], ["In", "8q", 0.151, 0.0702, 0.5]], "relaxed_in": "r²SCAN", "starting_structure": "a calculated one from the Alexandria database"}, "values": {"mean_charges_e": {"Ca": 1.32, "Pd": -1.32, "In": -1.03}, "charges_of_unlike_sites_e": {"Ca1": 1.29, "Ca2": 1.35, "Ca3": 1.3, "Ca4": 1.35, "Ca5": 1.3, "In1": -0.64, "In2": -1.07, "In3": -1.08}, "mean_basin_volumes_Å3": {"Ca": 15.0, "Pd": 28.8, "In": 37.6}}, "ground_state": {"method": "r²SCAN", "program": "our DFT code", "energy_above_hull_meV_per_atom": 26, "magnetic_order": "none"}, "run_times": {"this_property": ["Our DFT code, r²SCAN single point with Bader charges (24 atoms, 168 k-points): 39 s on 16 vCPUs (Intel Xeon)."]}}